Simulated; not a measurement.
{"guest": "O", "face": "NiSi(010)", "about": "O in place of Si, from the face inwards. That bears on whether it gathers at the face of a growing film of NiSi, or is buried in it. The face was cut from the crystal with a = 5.16, b = 3.36, c = 5.60 Å, with Ni and Si outermost.", "method": "Plane-wave PAW DFT in VASP 6.6.1, with its usual datasets at 450 eV. rev-vdW-DF2 made the structures, from the proposals of the learned potential PET-MAD. RPBE, BEEF-vdW and r²SCAN+rVV10 are single points on those, with all lengths scaled to each one's own lattice. The face is an ideal one, in a small cell with no other defect, and energies are electronic unless they say otherwise. The slab is Ni28Si28, 10.0 Å thick with its lowest 16 atoms held, in a cell of 0.58 nm² by 23.6 Å. Its k-mesh is 3×3 for structures and 5×5 for energies, which are extrapolated from a Gaussian smearing of 0.2 eV, and have a dipole correction. The slab's runs have no spin, and each state was tested for a magnet from one start in rev-vdW-DF2. Against rev-vdW-DF2's, lengths are +1.0% in RPBE, +0.5% in BEEF-vdW, -0.8% in r²SCAN+rVV10. The guest is counted from H2O less H2, in the gas, and the atom that it replaces from solid Si, which needn't be in equilibrium with this compound.", "search": "One Si atom was replaced in each of 4 of its planes. At each site, PET-MAD relaxed 32 starts up to 1.5 Å off the site, and DFT the lowest one or two that stayed within 2.4 Å of it and left the other atoms on theirs. Any structure in which whole planes of the film had slid was set aside, even if lower, since these values are for the unfaulted film. The guest may be lower between the atoms, on top of the face, or where a neighbour has filled the site, none of which is sought here, and nor is any barrier.", "known_errors": ["Our check against measurements, mostly quoted ones, had only lone atoms in pure metals, with no halogen and only two on a lattice site. It added the interstitials' zero-point energies. For the deepest H's energy against the enthalpy of solution in the bulk, in 14 cases (H), rev-vdW-DF2 was off by a mean 0.11 eV (24% of their mean size), and by 21% in the changes between them, which met our mark. The first figure is 42% in RPBE, 52% in BEEF-vdW and 23% in r²SCAN+rVV10. For the face's state against the deepest, beside the enthalpy of segregation, in 15 cases (C, S, Si and H), rev-vdW-DF2 was off by a mean 0.29 eV (23% of their mean size), and by 56% in the changes between them, which missed our mark. The first figure is 25% in RPBE, 25% in BEEF-vdW and 30% in r²SCAN+rVV10. Those on a lattice site were off by 0.70 eV (50%) and 0.75 eV (79%), against measurements that we had marked beforehand as weak.", "In random samples, the differences between a case's states and tops moved by a mean 0.01 eV (1% of their mean size) and at most 0.10 eV, in 174 cases, with two more k-points each way in rev-vdW-DF2. Lone atoms' formation energies then moved by a mean 0.01 eV (1% of their mean size) and at most 0.14 eV, in 171 cases. The Bader charges' grid wasn't tested.", "Our DFT code, a second code with its own datasets, differed on the energies between states and tops by a mean 0.02 eV (1% of their mean size) and at most 0.14 eV, in 122 cases, and in r²SCAN+rVV10 by a mean 0.02 eV (1% of their mean size) and at most 0.15 eV, in 122 cases. It didn't repeat the formation energies.", "On lattice sites, a larger slab moved those differences in rev-vdW-DF2 by a mean 0.11 eV (13% of their mean size) and at most 0.53 eV, in 18 cases, and the formation energies by a mean 0.09 eV (5% of their mean size) and at most 0.59 eV, in 20 cases.", "Between the atoms, a larger slab moved those differences in rev-vdW-DF2 by a mean 0.08 eV (4% of their mean size) and at most 0.37 eV, in 9 cases, and the formation energies by a mean 0.05 eV (4% of their mean size) and at most 0.20 eV, in 9 cases.", "With three times the starts, on the same potential, 1 of 119 states and 1 of 15 tops were new or over 0.05 eV lower."], "sites": [{"site_under_the_outermost_atoms_Å": 0.0, "the_guest_lies": "beside or over the vacancy, rather than in it", "formation_energy_eV": {"rev-vdW-DF2": 0.86, "RPBE": 0.97, "BEEF-vdW": 0.66, "r²SCAN+rVV10": 0.74, "range": "0.31 eV, 38% of their mean size", "signs": "agree"}, "energy_over_that_at_5.0_Å_eV": {"rev-vdW-DF2": -2.21, "RPBE": -2.34, "BEEF-vdW": -2.34, "r²SCAN+rVV10": -2.43, "range": "0.22 eV, 9% of their mean size", "signs": "agree"}, "in_rev-vdW-DF2": {"move_off_the_site_Å": 2.22, "height_over_the_clean_face's_outermost_atoms_Å": -0.02, "nearest_neighbours_Å": {"Si": [1.68], "Ni": [1.93, 1.93]}, "bader_charge_e": -1.32, "largest_move_of_a_film_atom_Å": 1.28, "it_and_its_neighbours_Å": "O 0.00 0.00 -0.02; Si 0.56 -0.40 -1.56; Ni 1.44 1.28 -0.02; Ni -1.78 0.67 0.32"}}, {"site_under_the_outermost_atoms_Å": 1.6, "outcome": "No minimum was found with the guest on that site. DFT's starts ended 3 with the guest over 2.4 Å from the site and 1 with one of the film's atoms moved by over 1.5 Å."}, {"site_under_the_outermost_atoms_Å": 3.3, "the_guest_lies": "beside or over the vacancy, rather than in it", "formation_energy_eV": {"rev-vdW-DF2": 2.96, "RPBE": 3.2, "BEEF-vdW": 2.9, "r²SCAN+rVV10": 3.04, "range": "0.30 eV, 10% of their mean size", "signs": "agree"}, "energy_over_that_at_5.0_Å_eV": {"rev-vdW-DF2": -0.11, "RPBE": -0.11, "BEEF-vdW": -0.1, "r²SCAN+rVV10": -0.13, "range": "0.03 eV, 27% of their mean size", "signs": "agree"}, "in_rev-vdW-DF2": {"move_off_the_site_Å": 0.86, "height_over_the_clean_face's_outermost_atoms_Å": -3.42, "nearest_neighbours_Å": {"Si": [1.83, 1.83], "Ni": [2.01]}, "bader_charge_e": -1.42, "largest_move_of_a_film_atom_Å": 0.38, "it_and_its_neighbours_Å": "O 0.00 0.00 -3.42; Si 0.46 1.02 -4.86; Si 0.49 0.93 -1.93; Ni -1.29 1.53 -3.36"}}, {"site_under_the_outermost_atoms_Å": 5.0, "the_guest_lies": "beside or over the vacancy, rather than in it", "formation_energy_eV": {"rev-vdW-DF2": 3.07, "RPBE": 3.31, "BEEF-vdW": 2.99, "r²SCAN+rVV10": 3.17, "range": "0.32 eV, 10% of their mean size", "signs": "agree"}, "in_rev-vdW-DF2": {"move_off_the_site_Å": 0.82, "height_over_the_clean_face's_outermost_atoms_Å": -5.11, "nearest_neighbours_Å": {"Si": [1.87, 1.88], "Ni": [1.99]}, "bader_charge_e": -1.37, "largest_move_of_a_film_atom_Å": 0.34, "it_and_its_neighbours_Å": "O 0.00 0.00 -5.11; Si -1.03 -0.51 -6.58; Si -0.95 -0.54 -3.58; Ni -1.61 1.17 -5.02"}}], "doubts": ["Some of these results are doubtful; see the notes after them."], "notes_on_the_results": {"doubts": ["The state at 0.0 Å has one of the film's atoms 1.3 Å off its site, so its energy includes that rearrangement."]}, "run_times": ["rev-vdW-DF2 single points on a crystal at several volumes in VASP, 2 runs (2 to 8 atoms): 395 to 1,259 s each on 16 vCPUs (AMD EPYC).", "RPBE single points on a crystal at several volumes in VASP, 2 runs (2 to 8 atoms): 23 to 200 s each on 16 vCPUs (AMD EPYC).", "BEEF-vdW single points on a crystal at several volumes in VASP, 2 runs (2 to 8 atoms): 395 to 592 s each on 16 vCPUs (AMD EPYC).", "r²SCAN+rVV10 single points on a crystal at several volumes in VASP, 2 runs (2 to 8 atoms): 367 to 719 s each on 16 vCPUs (AMD EPYC).", "a search with the learned potential PET-MAD, 5 runs (56 atoms): 44 to 62 s each on 16 vCPUs (AMD EPYC, Intel Xeon).", "rev-vdW-DF2 relaxation of a slab in VASP, with the learned potential PET-MAD choosing the steps, 12 runs (56 atoms): 334 to 1,540 s each on 16 vCPUs (AMD EPYC, Intel Xeon).", "rev-vdW-DF2 single point on a slab in VASP, with Bader's charges by critic2, 5 runs (56 atoms): 383 to 1,436 s each on 16 vCPUs (AMD EPYC, Intel Xeon).", "RPBE, BEEF-vdW and r²SCAN+rVV10 single points on a slab in VASP, 4 runs (56 atoms): 1,699 to 2,637 s each on 16 vCPUs (AMD EPYC).", "rev-vdW-DF2 test for spin in VASP, 4 runs (56 atoms): 1,442 to 5,450 s each on 16 vCPUs (AMD EPYC, Intel Xeon).", "rev-vdW-DF2 relaxation of a molecule, and its single points in four functionals, in VASP, 2 runs (2 to 3 atoms): 132 to 209 s each on 16 vCPUs (AMD EPYC)."]}